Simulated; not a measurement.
{"formula": "MgCd2Se3", "space_group": "Imm2", "property": "lattice thermal conductivity", "of": {"temperature_K": 600}, "method": {"name": "the phonons' Boltzmann equation with three-phonon, four-phonon and isotope scattering, and wave-like tunnelling between branches, on forces from r²SCAN+rVV10", "program": "The DFT code, phono3py 4.13 and FourPhonon 1.3, with our own scripts for the force constants", "known_error": "In our tests near 300 K, some in PBEsol, crystals that were too anharmonic for this method or had imaginary modes came out at 0.3 to 4 times the measured value."}, "notes": ["Mg and Cd are ordered here on sites with like surroundings, over which a real sample may mix them at random. The conductivity is the ordered model's. Scattering by disorder is left out, so the disordered alloy's may be several times lower, above all where it mixes unlike masses.", "An element's sites are numbered in the order in which the structure lists them.", "Wavevectors q are in the reciprocal axes of the conventional cell. After ≡ comes the shortest equivalent one.", "The remaining notes are on the crystal's structure and ground state.", "The gap in r²SCAN+rVV10 is typically 20 to 30% too narrow, by our tests."], "caution": "Some of these results are doubtful; see the notes after them.", "values": {"conductivity_W_per_m_K": null}, "structure": {"cell": {"a": 4.279, "b": 12.809, "c": 6.035}, "sites": [["Mg", "2a", 0, 0, 0], ["Cd", "4d", 0, 0.3343, 0.9967], ["Se", "2b", 0, 0.5, 0.7349], ["Se", "4d", 0, 0.1628, 0.7537]], "relaxed_in": "r²SCAN+rVV10", "starting_structure": "a calculated one from the Alexandria database"}, "ground_state": {"method": "r²SCAN+rVV10", "program": "dft", "energy_above_hull_meV_per_atom": 9, "magnetic_order": "none"}, "notes_on_the_results": {"notes": ["The conductivity isn't settled, since in displacements as large as thermal motion's at 600 K the cubic forces are 33.4% of the harmonic ones, and we trust force constants of the lattice at rest only up to 30%. Its phonons' widths are on average 4.7% of their frequencies. The fitted force constants give no imaginary phonon.", "The solution itself came to 2.07 W/(m K), as a mean over directions. That and the figures below may be far off, and count as no values. In our tests, crystals that were too anharmonic mostly came out at 0.4 to 0.9 times their measured conductivities, but CuI at 4 times. The force constants were fitted to the forces in 244 randomly displaced supercells, with Born charges found by perturbation theory with r²SCAN.", "By direction, the solution came to 2.36 W/(m K) along a, 1.74 along b and 2.12 along c.", "The heat capacity is 1.48 MJ/(m³ K). In displacements as large as classical thermal motion's, the cubic forces are 33% of the harmonic ones. The strongest bonds set that figure, which says little of a loosely held atom. Over all the modes, most of which carry little heat, the phonons' widths are on average 4.7% of their frequencies, and would be 2.5% without four-phonon scattering. Four-phonon collisions make 33% of the scattering of those that carry the heat.", "Half of the heat is carried by phonons below 27 cm⁻¹, and nine tenths below 74, in a spectrum that reaches 308 and whose widest gap runs from 199 to 274. Half is carried by free paths of over 49 nm, in modes that hold 0.69% of the heat capacity. Half is carried by phonons that are faster than 1.9 km/s, and half by those that live longer than 24 ps. These medians follow whichever modes still carry the heat, so more scattering can raise them.", "By frequency, in steps of 20 cm⁻¹ from zero, the shares of the heat are 33, 41, 12, 7, 4 and 2%, with 3% above 120. By branch, counted from the lowest at each wavevector, the first 6 carry 25, 32, 21, 5, 3 and 3%, and the other 12 together 10%.", "These are the 8 modes with the largest shares of the heat on this mesh of 2,210 wavevectors, each with its number of equivalent wavevectors, its frequency, speed and lifetime, and their joint share: branch 3 at q = (0, 0, 1/13), ×2, 15 cm⁻¹, 3.6 km/s, 120 ps, 3.0%; branch 3 at q = (1/17, 0, 1/13), ×4, 27 cm⁻¹, 4.1 km/s, 46 ps, 2.7%; branch 2 at q = (0, 0, 1/13), ×2, 9 cm⁻¹, 2.1 km/s, 310 ps, 2.5%; branch 3 at q = (1/17, 0, 0), ×2, 18 cm⁻¹, 3.8 km/s, 78 ps, 2.4%; branch 3 at q = (0, 1/5, 0), ×2, 20 cm⁻¹, 3.8 km/s, 65 ps, 2.3%; branch 3 at q = (1/17, 1/5, 0), ×4, 25 cm⁻¹, 3.5 km/s, 46 ps, 2.2%; branch 2 at q = (1/17, 1/5, 1/13), ×8, 18 cm⁻¹, 2.2 km/s, 49 ps, 1.6%; branch 2 at q = (1/17, 1/5, 0), ×4, 13 cm⁻¹, 1.9 km/s, 110 ps, 1.5%. The modes nearest Γ also stand for the longer waves that the mesh misses, so their shares, and those of the lowest frequencies, depend on the mesh. The four-phonon rates are sampled at random, so the lifetime and share of a mode that is scattered mostly that way can be far off.", "It would be 59% higher without four-phonon scattering, 1% higher with one isotope of each element, and 1% lower by relaxation times, which treat every collision as resisting the flow. Tunnelling between modes gives 6% of it, or 0.12 W/(m K), which is left out of the shares of the heat above. Our own correction for the longest sound waves, which phono3py's mesh samples poorly, gives 11% of the conductivity. In grains of 100 nm, whose walls scatter every phonon, it is 1.35 W/(m K), or 65% as much. Of the heat in those grains, tunnelling aside, half is carried below 34 cm⁻¹ and nine tenths below 93, and the lowest three branches carry 67%. With the bulk crystal's tunnelling, the conductivity within such a grain is 1.62 W/(m K) along a, 1.16 along b and 1.27 along c. Tunnelling isn't calculated again for the mean values without four-phonon scattering, with one isotope of each element and in grains, but is held at 0.12 W/(m K).", "By the fitted force constants, the lowest optical mode at Γ is 42 cm⁻¹, moving the atoms mostly along a, with 70% of its kinetic energy on Cd and 30% on Se (30% on Se2); and the lowest mode of the waves that double the cell, at the zone-boundary point q = (0, 0, 1) ≡ (0, 1, 0), is 28 cm⁻¹, moving the atoms mostly along a, with 63% of its kinetic energy on Cd and 37% on Se (37% on Se2). Under 40 cm⁻¹ the fit can be off by tens of cm⁻¹, and can hide a weak instability.", "At 600 K its phonons are strongly damped. Heat then also shifts their frequencies, which is left out, and can change the value by a third or more.", "A separate calculation of its harmonic spectrum, by frozen waves, found no imaginary mode at its own wavevectors."]}, "run_times": {"this_property": ["Drawing of randomly displaced supercells: 1 s on 4 vCPUs (AMD EPYC).", "r²SCAN+rVV10 single point, 174 runs: from 6 s to 30 s (both of those: 24 atoms, 12 k-points) on 16 vCPUs, summing to 34 min.", "r²SCAN+rVV10 single point, 74 runs: from 10 s (18 atoms, 12 k-points) to 23 s (18 atoms, 18 k-points) on 4 vCPUs (AMD EPYC), summing to 20 min.", "r²SCAN DFPT permittivity and Born charges with their ground state (6 atoms, 120 k-points, further k-points of its own for the field's response): 24 s on 16 vCPUs (AMD EPYC).", "phono3py and FourPhonon, phonon Boltzmann transport with three-phonon scattering and randomly sampled four-phonon processes, after a fit of force constants to given forces (6 atoms, 2,210 three-phonon q-points): 5.8 min on 16 vCPUs (AMD EPYC).", "Together these used 12 vCPU-hours."]}}